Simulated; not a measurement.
{"formula": "CsTl3Po2", "space_group": "Immm", "property": "Bader charges", "method": {"name": "r²SCAN+rVV10, with Bader's analysis of the density", "program": "our DFT code", "known_error": "In our tests on over 100 crystals, our DFT code's and VASP's mean charges of an element differed by 0.01 e in the median, and by about 0.3 e at most, in perchlorates, where our DFT code's match a calculation with all the electrons."}, "notes": ["A Bader charge is not an oxidation state: in a salt it's usually smaller, and in an alloy it also counts how the atoms share the space.", "Our own script averages the atoms' charges, and gives any maximum of the density on a bond between two like atoms of a non-metal or metalloid to those atoms.", "The values leave out spin–orbit coupling.", "The remaining notes are on the crystal's structure and ground state.", "Nearly all the compounds of Po from which the hull is built are copies of like elements' compounds, so a missing competing phase is likelier than usual.", "The ground state's two gaps alone don't show whether spin–orbit coupling has inverted the bands.", "Without spin–orbit coupling, the gap in r²SCAN+rVV10 of a compound of Pb, Bi or Po can be far wider than the real one, as it is in PbTe and Bi₂Te₃."], "values": {"mean_charges_e": {"Cs": 0.73, "Tl": 0.27, "Po": -0.77}, "mean_basin_volumes_Å3": {"Cs": 39.4, "Tl": 35.7, "Po": 49.1}}, "structure": {"cell": {"a": 4.918, "b": 11.995, "c": 16.63}, "sites": [["Cs", "4i", 0, 0, 0.1231], ["Tl", "4g", 0, 0.3687, 0], ["Tl", "8l", 0, 0.1941, 0.3186], ["Po", "4h", 0, 0.3078, 0.5], ["Po", "4j", 0.5, 0, 0.3088]], "relaxed_in": "r²SCAN+rVV10", "starting_structure": "a guess, made by putting other elements into another crystal's structure, with its cell estimated from like compounds, by learned potentials and a fit to DFT's volumes"}, "ground_state": {"method": "r²SCAN+rVV10", "program": "our DFT code", "energy_above_hull_meV_per_atom": 19, "magnetic_order": "none"}, "run_times": {"this_property": ["Our DFT code, r²SCAN+rVV10 single point with Bader charges (12 atoms, 96 k-points): 78 s on 4 vCPUs (Intel Xeon)."]}}